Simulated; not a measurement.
{"material": "amorphous Sb₂₂Ge₁₄Se₆₄", "nominal_atomic_percent": {"Ge": 14.0, "Sb": 22.0, "Se": 64.0}, "how_its_cells_were_made": "A learned potential (a NEP) cooled 6 melts of about 100 atoms (starting temperature 1200 K) at 0.7 K/ps, under 0.3 GPa, and another, PET-MAD, annealed them. VASP, in r²SCAN+rVV10 without spin, then relaxed each glass's atoms and volume at 0 K. The melts were cooled under a load, which was chosen to bring six trial glasses near their measured densities. So fast a quench leaves more disorder than a real glass has, and the composition may really crystallise or unmix.", "cell": "Number 3 of 6. One cell's values scatter about the glass's.", "atoms_in_the_cell": {"Ge": 14, "Sb": 22, "Se": 64}, "structure": {"method": "A learned potential's quench, last relaxed in r²SCAN+rVV10 by our DFT code.", "cubic_cell_side_angstrom": 14.573, "positions_angstrom": {"Ge": [[12.46, 13.7, 11.35], [14.15, 12.96, 6.1], [0.35, 12.71, 9.05], [11.38, 2.04, 11.33], [5.71, 5.17, 12.91], [8.92, 3.6, 13.26], [6.73, 0.32, 6.67], [8.11, 6.4, 3.22], [3.17, 10.58, 10.78], [6.09, 11.15, 8.81], [0.5, 4.84, 0.55], [9.91, 7.23, 8.8], [1.85, 5.63, 7.35], [1.48, 1.14, 1.19]], "Sb": [[12.67, 0.58, 2.37], [5.56, 11.62, 2.23], [7.29, 3.8, 5.3], [12.84, 10.76, 13.46], [3.55, 0.57, 3.74], [3.91, 2.07, 7.47], [4.35, 8.18, 6.16], [14.2, 3.21, 9.22], [14.26, 11.58, 2.77], [9.08, 11.52, 6.54], [2.95, 4.51, 10.71], [3.08, 7.14, 14.01], [9.58, 0.25, 4.59], [10.61, 10.22, 2.0], [10.72, 6.11, 5.86], [10.19, 3.53, 2.36], [0.29, 7.02, 3.22], [7.92, 8.56, 11.15], [2.5, 11.5, 14.47], [4.6, 7.73, 2.53], [6.94, 11.94, 12.74], [5.93, 0.72, 13.39]], "Se": [[10.59, 5.04, 8.23], [11.8, 0.56, 13.14], [0.97, 1.11, 3.53], [7.38, 2.43, 0.09], [0.74, 13.8, 0.03], [3.21, 12.64, 2.24], [1.09, 5.79, 13.0], [10.02, 0.49, 2.02], [7.01, 0.96, 4.36], [13.31, 6.28, 1.25], [0.86, 9.86, 1.16], [7.15, 8.28, 2.23], [10.44, 8.05, 10.93], [7.54, 7.29, 8.86], [5.29, 3.34, 11.43], [1.79, 2.21, 10.36], [8.93, 9.77, 13.81], [9.83, 3.19, 5.23], [12.39, 13.62, 4.63], [7.0, 4.36, 2.75], [8.06, 6.52, 5.64], [11.71, 12.25, 0.72], [12.66, 3.0, 3.18], [12.85, 3.89, 11.34], [1.89, 10.94, 8.8], [4.63, 6.12, 4.65], [8.11, 11.1, 10.08], [0.27, 13.45, 11.29], [4.9, 10.0, 0.35], [1.97, 5.16, 2.38], [6.59, 10.77, 6.52], [4.01, 2.87, 5.03], [6.82, 13.35, 0.5], [10.95, 8.48, 7.08], [4.65, 13.79, 6.66], [3.77, 1.77, 1.43], [10.34, 6.3, 2.51], [11.46, 11.56, 11.36], [0.15, 2.59, 14.44], [3.83, 9.71, 4.09], [4.0, 4.86, 8.13], [6.46, 2.15, 8.14], [11.79, 0.51, 9.53], [12.96, 11.93, 7.92], [1.79, 7.87, 6.64], [4.36, 12.49, 11.7], [7.97, 5.79, 13.17], [4.5, 5.02, 0.33], [1.04, 11.44, 5.06], [7.68, 14.21, 11.78], [11.07, 8.83, 14.19], [0.41, 5.71, 9.24], [8.94, 12.17, 4.04], [8.66, 13.91, 7.61], [1.0, 4.15, 5.7], [4.82, 9.3, 9.61], [9.12, 2.74, 11.07], [4.67, 7.08, 11.95], [4.85, 13.21, 9.11], [12.63, 9.66, 3.54], [0.84, 14.47, 7.45], [11.02, 3.75, 14.25], [1.9, 9.47, 12.37], [13.76, 5.59, 5.22]]}}, "density": {"method": "The volume that VASP's r²SCAN+rVV10 gave after the learned potential's quench.", "known_error": "It was about 4% under the measured density in 32 chalcogenide glasses and films.", "g_per_cm3": 4.69}, "thermal_conductivity": {"method": "Calculated by the harmonic theory of Allen and Feldman, in r²SCAN+rVV10 without spin, by our plane-wave PAW DFT code. That relaxed the cell's atoms again at its volume, to 0.003 eV/Å, and found its force constants by perturbation theory, at 300 eV and Γ. They were interpolated to 4×4×4 wavevectors, with the long-ranged forces of the Born charges. A mode's diffusivity sums its couplings to the others by the heat flux, and we gave that sum's delta function a Gaussian's standard deviation of 0.37 meV, which is four spacings of the lower half of the modes. The modes have Bose–Einstein statistics, and the structure is frozen at every temperature. Anharmonicity, the long free paths of sound waves, any electrons' heat and a film's interfaces are left out.", "known_error": "It usually reads low, and it failed its check on changes. For about 35 chalcogenide glasses and films at room temperature, it gave a median of about 0.75 of the measured value, and 0.6 to 1.15 for eight in ten. Most bulk selenides read about 0.7, as did Ge₂Sb₂Te₅, the best-measured film, while one laboratory's films and two Te-rich glasses mostly read high. It followed the changes among bulk Ge–Ga–Se glasses, but among like tellurides it did worse than assuming none. Other temperatures are unchecked, and many such glasses soften or crystallise below 600 K.", "cautions": ["Some of these results are doubtful; see the notes after them."], "at_300_k_w_per_m_k": 0.163, "along_x_y_and_z_at_300_k_w_per_m_k": [0.149, 0.152, 0.187], "by_temperature_w_per_m_k": {"100 K": 0.146, "150 K": 0.155, "200 K": 0.159, "250 K": 0.161, "300 K": 0.163, "400 K": 0.164, "500 K": 0.164, "600 K": 0.165}, "notes_on_the_results": {"cautions": ["In this cell, some interpolated modes away from Γ are imaginary, and are left out."]}}, "dielectric_response": {"method": "Perturbation theory in r²SCAN+rVV10 by our DFT code, on one shifted k-point, with the ions' part from the harmonic modes at Γ. One soft mode can dominate that part in a cell.", "known_error": "These weren't checked against measurements, and defect levels in a quenched cell's gap can inflate them. In 99 chalcogenide cells the electronic constant was a median 6% above that of a method in VASP, and the static one 9%.", "electronic_dielectric_constant": 8.55, "static_dielectric_constant": 23.2, "mean_born_charges_e": {"Ge": 2.6, "Sb": 3.24, "Se": -1.68}}, "run_times": ["r²SCAN+rVV10 relaxation, perturbation theory with a field and Allen–Feldman sums in our DFT code (100 atoms): 1,087 s on 16 vCPUs (AMD EPYC)."]}